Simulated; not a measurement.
{"material": "amorphous SiO₂/largely crystalline HfO₂ with an oxide layer of 50% La and 50% U", "family": "dipole layers between amorphous silica and largely crystalline hafnia", "design": {"dopant": "U", "codopant": "La", "share": 50}, "added_cations_1e14_per_cm2": {"La": 3.63, "U": 3.63}, "method": "Learned potentials made this structure. NEP89 quenched the two films, and PET-MAD relaxed them, and then, with every mass set to 25 u, melted the middle of the stack at 5000 K, held it at 3200 K for 4.5 ps, cooled it to 1400 K in 9 ps and then to 100 K, and relaxed it. r²SCAN at 500 eV (PAW, Γ point, dipole correction) then relaxed it for up to 12 steps, towards 0.12 eV/Å. Atoms tagged 0 stayed where the potentials put them, and those tagged 2 moved as one body. The undoped stacks' and crystalline oxides' values were calculated beforehand in the DFT code, with the same PAW files. A threshold shift is the vacuum step of a blank, which is the same stack with a layer of HfO₂, less this stack's.", "check_against_measurements": "This method missed its check: for six elements, differences between mean shifts were 0.32 V off, where 0.25 was allowed and predicting no change gives 0.44. That supports a large change's direction, and not its size. The other quantities are unchecked. No measured shift was compared for U.", "limits": "There is no silicon channel, gate metal or fixed charge, and the layer was put at the interface by hand. The potentials have no explicit long-range electrostatics. PET-MAD's energies favour large dipoles more than r²SCAN's do, so it probably exaggerates differences between layers. The slab's free faces can set its gap. The melt's height is fixed by an assumed volume for each oxide, which the added thickness mostly repeats.", "note": "This is one small glass. Its step scatters from glass to glass by 0.6 to 1.2 V, depending on the layer, so only the mean of many is a prediction. A state's shares are as the DFT code divides it among the atoms, and another division would give other shares.", "zero_of_the_shifts": "The blank only adds HfO₂ to HfO₂, which should shift nothing, yet its vacuum step lies 0.26 ± 0.05 V from that of the stack with no layer, for an unknown cause. So the zero of these shifts is unsure by about that much, and those from the blank were mostly more negative than the measured ones.", "threshold_shift_of_all_cells_V": {"mean": -0.339, "standard_error": 0.064, "cells": 125, "mean_from_the_stack_with_no_layer": -0.081}, "r2SCAN": {"vacuum_step_hafnia_less_silica_eV": -0.808, "slab_gap_eV": 1.195, "highest_filled_state_shares": {"O": 0.94, "Si": 0.0, "Hf": 0.06, "U": 0.0, "La": 0.0}, "lowest_empty_state_shares": {"O": 0.1, "Si": 0.0, "Hf": 0.0, "U": 0.9, "La": 0.0}, "threshold_shift_V": -1.195, "largest_force_left_eV_per_angstrom": 0.099, "dopants": {"La": {"effective_coordination_number": 6.06, "oxygen_bond_angstrom": 2.439, "share_of_its_oxygens_on_Si": 0.48, "share_of_its_oxygens_on_Hf": 0.48}, "U": {"effective_coordination_number": 4.34, "oxygen_bond_angstrom": 1.997, "share_of_its_oxygens_on_Si": 0.3, "share_of_its_oxygens_on_Hf": 0.55}}, "Si_O_Si_bridges": 39, "oxygens_on_one_Si": 18, "O_O_bonds": 0}, "structure_from_the_learned_potentials": {"cell_angstrom": [10.5, 10.5, 31.0], "elements": "O O Si O Si Si Si O O O O Si O O O O O O O Si O Si O Si O Si Si O O Si O Si O O O O O Si O O Si O Si Si O O Si O O O O Si Si O O O Si O Si O O O O O O O O Si O Si Si O Hf O O Hf O Hf O O Hf O Hf O O O O O Hf Hf O O Hf O O O O Hf O O Hf O O O O O O O Hf Hf O O O O Hf O Hf O Hf Hf O O Hf Hf Hf O O Hf O O Hf O Hf O O O O Hf O Hf O O O O O O O O U La O O U O O La O O La U U La O O O O O O O O", "tags": "01110001101101101001010101101101101111000100010111111011000110001001110122111111122221211221121121211211112212212122222112221121222221112211212111111111111111111111111111", "positions_angstrom": [[1.367, 3.552, 9.381], [0.848, 4.769, 11.617], [6.855, 4.907, 9.921], [4.182, 5.271, 13.208], [2.68, 0.043, 7.586], [1.785, 3.06, 7.884], [7.221, 2.867, 6.269], [2.038, 5.262, 15.59], [10.063, 9.262, 12.281], [1.906, 1.447, 7.817], [7.539, 9.661, 12.066], [8.728, 9.553, 13.208], [5.672, 4.278, 8.973], [7.086, 1.644, 15.767], [6.157, 6.59, 15.025], [3.459, 10.0, 8.932], [0.967, 3.381, 13.906], [0.466, 3.497, 6.959], [2.461, 7.602, 8.911], [2.381, 1.152, 12.28], [6.526, 1.433, 5.868], [3.756, 9.14, 12.466], [8.234, 2.994, 7.622], [7.646, 0.036, 10.7], [9.153, 5.465, 6.892], [5.123, 7.844, 14.828], [8.017, 1.855, 14.449], [6.089, 9.77, 7.102], [6.605, 1.257, 10.8], [1.2, 5.319, 16.955], [8.081, 5.749, 9.21], [0.004, 10.115, 10.964], [2.526, 2.656, 11.686], [5.876, 3.805, 6.482], [2.013, 1.13, 13.869], [1.173, 0.608, 11.374], [5.91, 5.678, 11.03], [2.017, 3.942, 10.832], [10.291, 7.312, 8.205], [7.688, 7.738, 7.68], [4.943, 3.433, 7.793], [8.81, 0.512, 13.991], [8.811, 6.591, 8.012], [9.366, 3.856, 6.739], [3.839, 0.305, 6.438], [3.925, 8.346, 11.046], [5.399, 0.698, 6.834], [3.336, 4.903, 10.764], [10.401, 5.881, 14.01], [3.711, 7.168, 15.189], [5.018, 8.696, 13.433], [1.623, 2.266, 14.964], [6.652, 2.634, 11.617], [5.242, 8.067, 8.892], [7.58, 3.676, 10.738], [0.419, 1.914, 16.008], [3.756, 8.474, 9.463], [8.5, 3.417, 5.35], [6.584, 8.789, 8.269], [5.203, 3.288, 11.799], [2.379, 8.654, 13.097], [1.533, 9.385, 7.289], [3.312, 3.668, 7.582], [7.314, 9.8, 9.318], [10.195, 1.286, 20.176], [0.505, 9.265, 9.682], [5.182, 1.82, 8.025], [1.731, 6.966, 19.292], [7.322, 2.378, 13.06], [4.673, 4.836, 11.742], [1.046, 8.33, 8.468], [9.2, 0.524, 10.576], [8.459, 9.676, 24.116], [4.961, 0.612, 25.643], [6.527, 3.858, 19.687], [1.362, 0.046, 20.222], [1.858, 6.59, 17.743], [4.844, 5.31, 20.108], [8.372, 9.395, 22.026], [4.928, 9.376, 21.835], [10.278, 2.85, 21.555], [10.206, 5.544, 23.834], [1.454, 4.425, 24.12], [3.209, 0.288, 23.831], [3.207, 5.536, 23.825], [4.552, 8.718, 18.978], [10.209, 0.293, 23.823], [3.343, 0.854, 19.72], [3.052, 2.376, 18.018], [6.708, 7.012, 25.216], [1.456, 0.61, 25.644], [1.543, 9.474, 21.984], [5.129, 0.096, 20.248], [1.454, 3.052, 25.594], [10.102, 5.441, 16.957], [4.97, 1.611, 21.662], [4.953, 3.054, 25.598], [6.856, 2.355, 18.16], [3.206, 3.01, 23.638], [8.964, 3.148, 14.746], [6.772, 2.838, 21.542], [8.455, 5.864, 25.65], [4.972, 5.983, 17.972], [1.483, 3.993, 21.999], [1.429, 6.912, 22.108], [1.593, 1.552, 21.589], [10.207, 8.267, 23.637], [6.707, 8.265, 23.633], [6.748, 7.899, 21.528], [10.208, 7.014, 25.222], [4.958, 5.862, 25.639], [3.589, 3.546, 19.665], [10.209, 3.017, 23.636], [8.464, 4.12, 21.898], [3.208, 7.009, 25.213], [3.208, 8.261, 23.629], [10.209, 1.76, 25.218], [6.709, 0.293, 23.826], [6.708, 1.758, 25.221], [3.202, 2.74, 21.528], [5.03, 2.819, 17.325], [8.459, 0.61, 25.644], [1.458, 9.675, 24.115], [3.208, 1.759, 25.222], [10.287, 7.907, 21.54], [4.973, 4.176, 21.9], [8.457, 8.306, 25.589], [3.068, 7.8, 21.61], [4.957, 8.304, 25.587], [8.46, 3.052, 25.592], [4.957, 4.421, 24.119], [6.708, 5.54, 23.828], [8.458, 4.427, 24.121], [6.509, 6.615, 19.851], [5.848, 0.39, 17.883], [4.904, 6.809, 21.645], [1.46, 8.304, 25.588], [4.959, 9.675, 24.115], [10.111, 9.344, 20.069], [8.531, 0.144, 20.411], [1.46, 5.863, 25.645], [1.546, 3.867, 17.748], [6.703, 3.014, 23.641], [2.976, 6.224, 20.081], [6.768, 1.356, 19.99], [1.297, 1.336, 18.378], [2.116, 8.506, 19.754], [8.556, 8.413, 14.285], [5.97, 7.886, 18.098], [8.655, 5.512, 19.423], [8.429, 1.608, 21.828], [8.618, 1.126, 18.216], [5.054, 0.687, 16.044], [4.908, 1.052, 14.288], [0.216, 6.664, 19.801], [8.505, 6.467, 15.296], [8.529, 6.91, 21.425], [7.671, 7.248, 17.544], [2.079, 6.512, 13.502], [10.157, 2.498, 17.918], [9.818, 4.17, 13.083], [4.379, 4.961, 15.728], [6.893, 9.231, 19.91], [10.097, 3.689, 19.664], [5.552, 8.895, 16.033], [8.242, 5.114, 12.977], [2.949, 2.714, 15.801], [3.697, 0.229, 12.085], [8.355, 3.596, 17.658], [3.403, 0.487, 17.039]]}, "structure_after_r2SCAN": {"cell_angstrom": [10.5, 10.5, 31.0], "elements": "O O Si O Si Si Si O O O O Si O O O O O O O Si O Si O Si O Si Si O O Si O Si O O O O O Si O O Si O Si Si O O Si O O O O Si Si O O O Si O Si O O O O O O O O Si O Si Si O Hf O O Hf O Hf O O Hf O Hf O O O O O Hf Hf O O Hf O O O O Hf O O Hf O O O O O O O Hf Hf O O O O Hf O Hf O Hf Hf O O Hf Hf Hf O O Hf O O Hf O Hf O O O O Hf O Hf O O O O O O O O U La O O U O O La O O La U U La O O O O O O O O", "tags": "01110001101101101001010101101101101111000100010111111011000110001001110122111111122221211221121121211211112212212122222112221121222221112211212111111111111111111111111111", "positions_angstrom": [[1.367, 3.552, 9.381], [0.882, 4.937, 11.508], [6.85, 4.938, 9.902], [4.179, 5.384, 13.113], [2.68, 0.043, 7.586], [1.785, 3.06, 7.884], [7.221, 2.867, 6.269], [2.072, 5.441, 15.394], [10.134, 9.493, 12.278], [1.906, 1.447, 7.817], [7.611, 9.82, 12.059], [8.797, 9.776, 13.199], [5.672, 4.278, 8.973], [7.082, 1.954, 15.717], [6.193, 6.811, 14.922], [3.459, 10.0, 8.932], [0.948, 3.502, 13.741], [0.466, 3.497, 6.959], [2.461, 7.602, 8.911], [2.407, 1.273, 12.156], [6.526, 1.433, 5.868], [3.773, 9.302, 12.389], [8.234, 2.994, 7.622], [7.676, 0.116, 10.647], [9.153, 5.465, 6.892], [5.153, 8.055, 14.702], [8.04, 2.074, 14.413], [6.089, 9.77, 7.102], [6.624, 1.332, 10.746], [1.277, 5.539, 16.787], [8.081, 5.749, 9.21], [0.038, 10.234, 10.89], [2.56, 2.801, 11.651], [5.876, 3.805, 6.482], [2.046, 1.243, 13.746], [1.216, 0.76, 11.203], [5.923, 5.754, 10.98], [2.043, 4.056, 10.773], [10.291, 7.312, 8.205], [7.688, 7.738, 7.68], [4.943, 3.433, 7.793], [8.854, 0.734, 13.982], [8.811, 6.591, 8.012], [9.366, 3.856, 6.739], [3.839, 0.305, 6.438], [3.865, 8.362, 11.048], [5.399, 0.698, 6.834], [3.371, 4.993, 10.654], [10.418, 5.999, 13.829], [3.736, 7.37, 15.025], [5.066, 8.858, 13.287], [1.646, 2.42, 14.803], [6.656, 2.701, 11.572], [5.242, 8.067, 8.892], [7.605, 3.735, 10.717], [0.454, 2.109, 15.859], [3.756, 8.474, 9.463], [8.5, 3.417, 5.35], [6.584, 8.789, 8.269], [5.211, 3.369, 11.745], [2.398, 8.908, 13.076], [1.533, 9.385, 7.289], [3.312, 3.668, 7.582], [7.314, 9.8, 9.318], [10.29, 1.602, 19.914], [0.505, 9.265, 9.682], [5.182, 1.82, 8.025], [1.866, 7.245, 19.089], [7.358, 2.533, 13.003], [4.678, 4.915, 11.666], [1.046, 8.33, 8.468], [9.224, 0.602, 10.451], [8.594, 9.975, 23.912], [5.096, 0.91, 25.439], [6.608, 4.139, 19.476], [1.473, 0.315, 20.019], [1.988, 6.801, 17.549], [4.975, 5.592, 19.947], [8.483, 9.685, 21.824], [5.059, 9.659, 21.616], [10.408, 3.144, 21.357], [10.342, 5.843, 23.63], [1.59, 4.724, 23.916], [3.344, 0.587, 23.627], [3.342, 5.834, 23.621], [4.673, 8.954, 18.846], [10.344, 0.592, 23.619], [3.453, 1.18, 19.551], [3.147, 2.659, 17.919], [6.844, 7.31, 25.012], [1.592, 0.909, 25.44], [1.688, 9.758, 21.772], [5.253, 0.398, 20.035], [1.59, 3.351, 25.39], [10.185, 5.692, 16.805], [5.098, 1.894, 21.46], [5.089, 3.352, 25.394], [6.912, 2.554, 17.937], [3.342, 3.308, 23.434], [8.97, 3.401, 14.649], [6.895, 3.131, 21.339], [8.591, 6.163, 25.446], [5.102, 6.312, 17.779], [1.612, 4.275, 21.79], [1.581, 7.203, 21.901], [1.681, 1.83, 21.38], [10.343, 8.566, 23.433], [6.843, 8.564, 23.429], [6.88, 8.189, 21.346], [10.344, 7.313, 25.018], [5.093, 6.161, 25.435], [3.689, 3.849, 19.499], [10.344, 3.316, 23.432], [8.593, 4.415, 21.661], [3.344, 7.308, 25.009], [3.343, 8.56, 23.425], [10.345, 2.059, 25.014], [6.845, 0.591, 23.622], [6.844, 2.057, 25.017], [3.311, 3.006, 21.354], [5.049, 3.081, 17.15], [8.594, 0.909, 25.44], [1.593, 9.974, 23.911], [3.344, 2.057, 25.018], [10.44, 8.185, 21.347], [5.104, 4.455, 21.709], [8.593, 8.604, 25.385], [3.224, 8.094, 21.413], [5.092, 8.602, 25.383], [8.595, 3.351, 25.388], [5.093, 4.72, 23.915], [6.844, 5.839, 23.624], [8.594, 4.726, 23.917], [6.626, 6.912, 19.664], [5.892, 0.659, 17.755], [5.046, 7.086, 21.478], [1.596, 8.603, 25.384], [5.095, 9.974, 23.911], [10.237, 9.649, 19.891], [8.639, 0.423, 20.221], [1.595, 6.162, 25.441], [1.656, 4.096, 17.563], [6.838, 3.312, 23.436], [3.123, 6.528, 19.876], [6.899, 1.645, 19.806], [1.406, 1.567, 18.176], [2.229, 8.796, 19.522], [8.633, 8.636, 14.277], [6.101, 8.185, 17.938], [8.769, 5.778, 19.277], [8.566, 1.894, 21.626], [8.705, 1.316, 18.009], [4.959, 0.915, 15.841], [5.197, 1.104, 14.08], [0.348, 6.966, 19.597], [8.555, 6.654, 15.19], [8.663, 7.209, 21.231], [7.802, 7.536, 17.376], [2.116, 6.716, 13.34], [10.233, 2.693, 17.801], [9.798, 4.327, 12.924], [4.42, 5.186, 15.606], [7.02, 9.517, 19.701], [10.276, 3.988, 19.458], [5.523, 9.157, 15.874], [8.244, 5.307, 12.877], [3.023, 2.827, 15.592], [3.734, 0.367, 11.931], [8.479, 3.785, 17.526], [3.478, 0.67, 16.961]]}, "run_times": ["melt and quench of 2 cells with the learned potential PET-MAD, 64 runs (170 atoms): 2,102 to 7,234 s each on 4 vCPUs (AMD EPYC, Intel Xeon).", "r²SCAN relaxation, 128 runs (170 atoms): 391 to 4,549 s each on 16 vCPUs (AMD EPYC, Intel Xeon).", "HSE06 single point, 4 runs (170 atoms): 601 to 2,364 s each on 16 vCPUs (AMD EPYC, Intel Xeon)."]}